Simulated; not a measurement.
{"formula": "C15H18N2O2", "space_group": "P1", "property": "spin–orbit splittings at the band edges", "method": {"name": "r²SCAN with spin–orbit coupling", "program": "dft", "known_error": "In our tests on 11 semiconductors with no atom heavier than tellurium, r²SCAN's split-off energies were typically 5% under the measured ones (in Carrier and Wei, arXiv:cond-mat/0403409), while its gaps are usually too narrow, and its spin splittings have had only one test against measurement (Sakano et al., arXiv:1205.3005)."}, "notes": ["The bands, and so the gap, were made self-consistent with spin–orbit coupling, with no atom moved.", "Coordinates of k are in the reciprocal axes of the conventional cell.", "The remaining notes are on the crystal's structure and ground state.", "In a crystal of molecules, the gap in r²SCAN+rVV10 was typically 35 to 45% narrower than by G₀W₀ in our tests."], "values": {"r²SCAN_gap_without_the_coupling_eV": 2.88, "r²SCAN_gap_with_the_coupling_eV": 2.88, "valence_top_at": "near k = (0.08, 0.33, 0.5)", "conduction_bottom_at": "Γ", "valence_spin_splitting_meV": 0, "conduction_spin_splitting_meV": 0, "conduction_spin_splitting_coefficient_α_eV_Å": "under 0.05"}, "structure": {"cell": {"a": 6.179, "b": 9.42, "c": 11.984, "alpha": 71.82, "beta": 76.97, "gamma": 79.6}, "sites": [["C", "1a", 0, 0, 0], ["C", "1a", -0.0063, 0.6775, 0.3374], ["C", "1a", -0.0002, 0.7884, 0.2339], ["C", "1a", 0.0609, 0.1346, 0.2952], ["C", "1a", 0.0821, 0.5593, 0.9933], ["C", "1a", 0.1277, 0.6347, 0.8706], ["C", "1a", 0.1581, 0.5543, 0.5183], ["C", "1a", 0.1799, 0.5894, 0.3938], ["C", "1a", 0.2065, 0.9532, 0.0569], ["C", "1a", 0.221, 0.0884, 0.4769], ["C", "1a", 0.2528, 0.3341, 0.1424], ["C", "1a", 0.2603, 0.4595, 0.0487], ["C", "1a", 0.2679, 0.0735, 0.3492], ["C", "1a", 0.3306, 0.4698, 0.5757], ["C", "1a", 0.3765, 0.5317, 0.3295], ["C", "1a", 0.3471, 0.0423, 0.6692], ["C", "1a", 0.4168, 0.024, 0.5437], ["C", "1a", 0.468, 0.2648, 0.1833], ["C", "1a", 0.4976, 0.8596, 0.5481], ["C", "1a", 0.5257, 0.4144, 0.5105], ["C", "1a", 0.546, 0.4438, 0.3877], ["C", "1a", 0.7032, 0.6849, 0.0003], ["C", "1a", 0.7468, 0.7519, 0.8779], ["C", "1a", 0.7565, 0.1619, 0.784], ["C", "1a", 0.7739, 0.4023, 0.8264], ["C", "1a", 0.7748, 0.2329, 0.8789], ["C", "1a", 0.7859, 0.8559, 0.1917], ["C", "1a", 0.8681, 0.5893, 0.0577], ["C", "1a", 0.9609, 0.728, 0.8132], ["C", "1a", 0.984, 0.1687, 0.9344], ["H", "1a", 0.0252, 0.9362, 0.9341], ["H", "1a", 0.0046, 0.596, 0.5691], ["H", "1a", 0.1341, 0.187, 0.8655], ["H", "1a", 0.0743, 0.0304, 0.5255], ["H", "1a", 0.1765, 0.208, 0.4729], ["H", "1a", 0.2951, 0.6167, 0.8205], ["H", "1a", 0.2135, 0.9737, 0.7211], ["H", "1a", 0.3378, 0.8251, 0.2008], ["H", "1a", 0.2865, 0.1594, 0.6666], ["H", "1a", 0.2984, 0.9537, 0.3541], ["H", "1a", 0.312, 0.4459, 0.6718], ["H", "1a", 0.3937, 0.5525, 0.2339], ["H", "1a", 0.3608, 0.7898, 0.5888], ["H", "1a", 0.4294, 0.4861, 0.0093], ["H", "1a", 0.4876, 0.0083, 0.7165], ["H", "1a", 0.5563, 0.0901, 0.4974], ["H", "1a", 0.5657, 0.8441, 0.4598], ["H", "1a", 0.5391, 0.7077, 0.0514], ["H", "1a", 0.6148, 0.1033, 0.3039], ["H", "1a", 0.6294, 0.8158, 0.6018], ["H", "1a", 0.597, 0.2043, 0.7538], ["H", "1a", 0.6146, 0.8235, 0.834], ["H", "1a", 0.6268, 0.2138, 0.9494], ["H", "1a", 0.6274, 0.4525, 0.7844], ["H", "1a", 0.6597, 0.3469, 0.5553], ["H", "1a", 0.6948, 0.3969, 0.3372], ["H", "1a", 0.6496, -0.0078, 0.0554], ["H", "1a", 0.7631, 0.0397, 0.8174], ["H", "1a", 0.7732, 0.4555, 0.8951], ["H", "1a", 0.8261, 0.6554, 0.3847], ["H", "1a", 0.8318, 0.54, 0.1534], ["H", "1a", 0.8914, 0.1892, 0.7068], ["H", "1a", 0.9226, 0.4284, 0.7577], ["H", "1a", 0.915, 0.2945, 0.1702], ["H", "1a", 0.9899, 0.2298, 0.9974], ["H", "1a", 0.9972, 0.7821, 0.7179], ["O", "1a", 0.3819, 0.0064, 0.004], ["O", "1a", 0.6043, 0.8155, 0.2519], ["O", "1a", 0.644, 0.3206, 0.1317], ["O", "1a", 0.8922, 0.0699, 0.3386], ["N", "1a", 0.0636, 0.262, 0.2025], ["N", "1a", 0.1935, 0.8496, 0.1653], ["N", "1a", 0.4631, 0.1432, 0.2775], ["N", "1a", 0.7978, 0.9618, 0.0864]], "relaxed_in": "r²SCAN+rVV10", "starting_structure": "a measured one from the Crystallography Open Database"}, "ground_state": {"method": "r²SCAN+rVV10", "program": "dft", "energy_above_hull_meV_per_atom": 137, "magnetic_order": "none"}, "notes_on_the_results": {"notes": ["Without the coupling, neither edge is a threefold level that lies clear of the other bands, so no split-off energy is given.", "Spins at the valence edge: the band's two branches lie within 1 meV of each other. The edge lies 0.155 Å⁻¹ from the zone-boundary point k = (0, 0.5, 0.5), where time reversal makes them meet, and 2.2 meV higher than the band there. That is more than the splitting, so the edge has been moved by something else, and no linear coefficient describes it.", "Spins at the conduction edge: the band's two branches lie within 1 meV of each other. Near Γ they have no splitting that is linear in k, or one with a coefficient under 0.05 eV Å.", "The remaining notes are on the crystal's structure and ground state.", "Its volume ends 8% smaller than in the measured structure from which it began. The calculation leaves out thermal and zero-point expansion."]}, "run_times": {"this_property": ["r²SCAN single point, 2 runs (74 atoms): 14 s (16 k-points) and 32 s (72 k-points) on 16 vCPUs (AMD EPYC).", "r²SCAN single point with band energies, 2 runs (74 atoms, 16 k-points): 32 s (bands at 30 k-points) and 42 s (bands at 81 k-points) on 16 vCPUs.", "r²SCAN+SOC single point with band energies (74 atoms, 16 k-points, with a search for the band edges over many further k-points): 2.3 min on 16 vCPUs (AMD EPYC).", "Together these used 69 vCPU-minutes."]}}